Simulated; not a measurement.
{"formula": "BaSnGe3O9", "space_group": "P-6c2", "property": "phonon spectrum", "method": {"name": "harmonic phonons by finite displacements in r²SCAN", "program": "Our DFT code for the forces and phonopy 4.13 for the interpolation, with our own scripts for the force constants and sums", "known_error": "In our tests of r²SCAN, 11 of 136 crystals with a measured structure had an imaginary mode, and in 7 crystals whose lowest mode was at 20i to 73i cm⁻¹, VASP's lay within 9 cm⁻¹ of it."}, "notes": ["The LO–TO splitting is from Born charges and ε∞ found by perturbation theory in our DFT code with r²SCAN.", "The zone's boundary is listed only where a wave doubles the cell.", "A negative frequency is an imaginary one.", "The values leave out spin–orbit coupling.", "The remaining notes are on the crystal's structure and ground state.", "The gap in r²SCAN is typically 20 to 30% too narrow, by our tests."], "caution": "Some of these results are doubtful; see the notes after them.", "values": {"has_imaginary_modes": true, "most_imaginary_frequency_cm-1": -14, "most_imaginary_at": "K", "highest_frequency_cm-1": 916, "optical_frequencies_at_gamma_cm-1": [54, 59, 66, 66, 87, 87, 97, 97, 109, 109, 113, 113, 131, 144, 144, 145, 148, 158, 158, 162, 169, 169, 177, 177, 205, 205, 207, 209, 223, 229, 229, 229, 248, 266, 266, 279, 279, 296, 296, 313, 321, 321, 344, 369, 380, 397, 397, 418, 418, 426, 426, 451, 453, 453, 456, 474, 481, 503, 504, 540, 540, 545, 545, 759, 759, 767, 767, 782, 802, 802, 812, 818, 825, 825, 866, 890, 890, 893, 895, 895, 916], "frequencies_at_zone_boundary_cm-1": {"M": [-11, 38, 46, 57, 64, 64, 80, 82, 85, 87, 90, 107, 115, 115, 128, 128, 137, 140, 147, 149, 153, 155, 158, 167, 170, 173, 191, 193, 200, 204, 208, 210, 212, 219, 252, 252, 278, 283, 285, 294, 301, 311, 321, 322, 325, 349, 352, 355, 400, 415, 417, 424, 435, 446, 448, 449, 451, 454, 457, 488, 506, 507, 539, 541, 549, 578, 765, 767, 767, 777, 782, 784, 812, 816, 825, 829, 856, 867, 882, 896, 898, 901, 901, 911], "L": [41, 41, 55, 55, 71, 71, 84, 84, 97, 97, 100, 100, 118, 118, 121, 121, 134, 134, 142, 142, 149, 149, 155, 155, 173, 173, 186, 186, 194, 194, 220, 220, 237, 237, 253, 253, 273, 273, 279, 279, 310, 310, 319, 319, 340, 340, 356, 356, 405, 405, 418, 418, 445, 445, 449, 449, 453, 453, 470, 470, 507, 507, 540, 540, 563, 563, 762, 762, 773, 773, 792, 792, 814, 814, 818, 818, 867, 867, 890, 890, 897, 897, 906, 906], "A": [48, 48, 48, 48, 62, 62, 92, 92, 92, 92, 101, 101, 114, 114, 114, 114, 138, 138, 150, 150, 150, 150, 169, 169, 171, 171, 171, 171, 219, 219, 219, 219, 234, 234, 263, 263, 268, 268, 268, 268, 312, 312, 312, 312, 334, 334, 375, 375, 404, 404, 404, 404, 443, 443, 443, 443, 456, 456, 478, 478, 504, 504, 543, 543, 543, 543, 762, 762, 762, 762, 814, 814, 814, 814, 815, 815, 873, 873, 893, 893, 893, 893, 909, 909]}, "dispersion_cm-1": {"(ζ, 0, 0)": {"ζ = 0": [0, 0, 0, 54, 59, 66, 66, 87, 87, 97, 104, 109, 113, 113, 116, 131, 144, 144, 145, 148, 158, 158, 162, 169, 170, 177, 177, 205, 207, 208, 209, 223, 229, 229, 231, 248, 266, 268, 279, 279, 296, 313, 321, 321, 328, 344, 369, 380, 397, 404, 418, 418, 426, 441, 451, 453, 453, 455, 474, 481, 503, 504, 540, 540, 545, 579, 759, 767, 767, 781, 782, 802, 812, 818, 825, 825, 844, 866, 890, 893, 894, 895, 911, 916], "ζ = 1/4*": [31, 40, 42, 57, 57, 62, 72, 87, 87, 94, 99, 101, 108, 114, 115, 130, 137, 139, 139, 152, 153, 161, 164, 165, 174, 181, 186, 191, 202, 205, 209, 216, 220, 221, 247, 251, 277, 280, 284, 288, 300, 302, 312, 321, 328, 351, 361, 366, 400, 410, 418, 421, 428, 442, 451, 451, 452, 457, 465, 485, 504, 504, 542, 542, 545, 578, 762, 767, 767, 782, 782, 787, 815, 815, 825, 827, 849, 867, 888, 893, 896, 899, 908, 911], "ζ = 1/2": [-11, 38, 46, 57, 64, 64, 80, 82, 85, 87, 90, 107, 115, 115, 128, 128, 137, 140, 147, 149, 153, 155, 158, 167, 170, 173, 191, 193, 200, 204, 208, 210, 212, 219, 252, 252, 278, 283, 285, 294, 301, 311, 321, 322, 325, 349, 352, 355, 400, 415, 417, 424, 435, 446, 448, 449, 451, 454, 457, 488, 506, 507, 539, 541, 549, 578, 765, 767, 767, 777, 782, 784, 812, 816, 825, 829, 856, 867, 882, 896, 898, 901, 901, 911]}, "(ζ, ζ, 0)": {"ζ = 0": [0, 0, 0, 54, 59, 66, 66, 87, 87, 97, 104, 109, 113, 113, 116, 131, 144, 144, 145, 148, 158, 158, 162, 169, 170, 177, 177, 205, 207, 208, 209, 223, 229, 229, 231, 248, 266, 268, 279, 279, 296, 313, 321, 321, 328, 344, 369, 380, 397, 404, 418, 418, 426, 441, 451, 453, 453, 455, 474, 481, 503, 504, 540, 540, 545, 579, 759, 767, 767, 781, 782, 802, 812, 818, 825, 825, 844, 866, 890, 893, 894, 895, 911, 916], "ζ = 1/3": [-14, 26, 58, 62, 68, 73, 73, 78, 82, 89, 96, 102, 106, 116, 127, 128, 128, 141, 151, 151, 153, 159, 163, 165, 167, 183, 188, 192, 193, 197, 205, 208, 218, 226, 238, 272, 276, 279, 291, 295, 301, 314, 315, 320, 335, 338, 351, 355, 395, 419, 421, 424, 440, 443, 445, 447, 448, 457, 460, 486, 507, 510, 535, 541, 551, 577, 758, 767, 767, 771, 782, 801, 807, 815, 825, 829, 856, 873, 876, 895, 899, 901, 904, 906], "ζ = 1/2": [-11, 38, 46, 57, 64, 64, 80, 82, 85, 87, 90, 107, 115, 115, 128, 128, 137, 140, 147, 149, 153, 155, 158, 167, 170, 173, 191, 193, 200, 204, 208, 210, 212, 219, 252, 252, 278, 283, 285, 294, 301, 311, 321, 322, 325, 349, 352, 355, 400, 415, 417, 424, 435, 446, 448, 449, 451, 454, 457, 488, 506, 507, 539, 541, 549, 578, 765, 767, 767, 777, 782, 784, 812, 816, 825, 829, 856, 867, 882, 896, 898, 901, 901, 911]}, "(0, 0, ζ)": {"ζ = 0": [0, 0, 0, 59, 66, 66, 67, 87, 87, 97, 97, 109, 109, 113, 113, 132, 144, 144, 145, 148, 158, 158, 162, 169, 169, 177, 177, 205, 205, 207, 209, 223, 229, 229, 248, 266, 266, 279, 279, 285, 296, 296, 321, 321, 323, 344, 369, 380, 397, 397, 418, 418, 426, 426, 451, 453, 453, 462, 474, 481, 503, 504, 540, 540, 545, 545, 759, 759, 767, 767, 802, 802, 812, 818, 825, 825, 866, 888, 890, 890, 893, 895, 895, 916], "ζ = 1/4*": [24, 24, 48, 60, 62, 62, 70, 91, 91, 99, 99, 101, 101, 116, 116, 133, 134, 144, 148, 148, 154, 154, 163, 171, 171, 174, 174, 183, 209, 209, 224, 227, 227, 240, 244, 266, 266, 274, 274, 279, 302, 302, 318, 318, 327, 341, 371, 378, 399, 399, 411, 411, 434, 434, 451, 451, 453, 460, 475, 480, 503, 504, 541, 541, 544, 544, 760, 760, 765, 765, 806, 806, 813, 817, 822, 822, 868, 880, 891, 891, 895, 895, 901, 914], "ζ = 1/2": [48, 48, 48, 48, 62, 62, 92, 92, 92, 92, 101, 101, 114, 114, 114, 114, 138, 138, 150, 150, 150, 150, 169, 169, 171, 171, 171, 171, 219, 219, 219, 219, 234, 234, 263, 263, 268, 268, 268, 268, 312, 312, 312, 312, 334, 334, 375, 375, 404, 404, 404, 404, 443, 443, 443, 443, 456, 456, 478, 478, 504, 504, 543, 543, 543, 543, 762, 762, 762, 762, 814, 814, 814, 814, 815, 815, 873, 873, 893, 893, 893, 893, 909, 909]}}, "density_of_states": {"bin_width_cm-1": 50, "percent_of_modes": [3, 10, 11, 11, 6, 7, 6, 3, 8, 6, 5, 2, 0, 0, 0, 7, 5, 7, 3], "percent_imaginary": 0.1}, "mean_frequency_cm-1": null, "zero_point_energy_meV_per_atom": null, "vibrational_entropy_J_per_K_mol_atoms": null, "isochoric_heat_capacity_J_per_K_mol_atoms": null}, "measured": ["Measured: highest zone-centre phonon 904 cm⁻¹ (powder, Raman)."], "structure": {"cell": {"a": 6.927, "c": 10.302}, "sites": [["Ba", "2a", 0, 0, 0], ["Sn", "2c", "1/3", "2/3", 0], ["Ge", "6k", 0.4453, 0.0389, 0.25], ["O", "6k", 0.3979, 0.268, 0.25], ["O", "12l", 0.0989, 0.4092, 0.1091]], "relaxed_in": "r²SCAN", "starting_structure": "a measured one from the Crystallography Open Database"}, "ground_state": {"method": "r²SCAN", "program": "our DFT code", "energy_above_hull_meV_per_atom": 7, "magnetic_order": "none"}, "notes_on_the_results": {"notes": ["The force constants are from frozen waves at 4 distinct wavevectors, on a superlattice that is at least 13 Å across. One more wave was calculated, where the interpolation was imaginary.", "There are imaginary modes at 2 of the 5 wavevectors that were calculated. The lowest calculated mode is 14i cm⁻¹ at K. It has 70% of its kinetic energy on Ba and 22% on O, and moves the atoms mostly along c. Ba moves furthest. So the crystal would probably distort at 0 K, unless zero-point motion prevents it. Heat can make such a structure stable, which harmonic phonons can't show.", "The optical frequencies at Γ are without the shift of the longitudinal modes, which takes none above the highest.", "The sums over the modes don't count as values, since they need every mode to be real. With every imaginary mode taken as a real one of the same size, the sums over the zone give a mean frequency of 385 cm⁻¹, a zero-point energy of 71.6 meV per atom, and at 298 K an entropy of 21.4 and a heat capacity of 18.3 J/(K·mol of atoms). The lowest gap in the spectrum runs from 380 to 394 cm⁻¹.", "The dispersion's lines are in the reciprocal axes of the conventional cell, and run from Γ up to the wave that doubles the primitive cell. A point with * is interpolated, which is least sure for the lowest branches, and can make a real mode imaginary. At ζ = 0 the longitudinal modes have their shift for that direction. Here the interpolation may well make the lowest modes too soft."]}, "run_times": {"this_property": ["Our DFT code, r²SCAN single point, 2 runs (28 atoms): 26 s (36 k-points) and 35 s (48 k-points) on 4 vCPUs (AMD EPYC).", "Our DFT code, r²SCAN single point, 87 runs: from 16 s (28 atoms, 48 k-points) to 74 s (56 atoms, 24 k-points) on 16 vCPUs, summing to 47 min.", "Our DFT code, r²SCAN DFPT permittivity and Born charges with their ground state (28 atoms, 48 k-points, further k-points of its own for the field's response): 41 s on 16 vCPUs (AMD EPYC).", "phonopy, phonon spectrum and thermal properties from given force constants (28 atoms): 6 s on 4 vCPUs (AMD EPYC).", "phonopy, phonon density of states from given force constants (28 atoms): 3 s on 4 vCPUs (AMD EPYC).", "phonopy, phonon dispersion from given force constants (28 atoms): 2 s on 4 vCPUs (AMD EPYC).", "Together these used 13 vCPU-hours."]}}